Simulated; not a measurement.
{"formula": "SrAu2Al3", "space_group": "C2/m", "property": "orbital make-up of the electronic states", "method": {"name": "r²SCAN, with Löwdin's projections of the states", "program": "our DFT code", "known_error": "In our tests on 61 crystals, our DFT code and VASP agreed within 0.05 eV on a centre and 1 point on a share nine times in ten, but another choice of orbitals often changes a share by 10 to 60% of itself, and typically moves a centre by 0.1 eV, or by 0.3 for an early metal's d and 0.7 for a metal's p."}, "notes": ["Our DFT code projects the states on free atoms' orbitals, made orthogonal by Löwdin's method, and our own script averages over energy, so counts and shares are approximate.", "A shell's centre is the mean energy of the middle 80% of its filled states, over all its element's atoms, and its marks are the means around their 10% and 90% points. Its count includes its share of the bonds, so a formally empty shell has one too.", "Energies are from the Fermi level, and states are counted down to −12 eV, or −17 for Al 3p. A shell may have gaps between its marks, so its centre is a mean and needn't be a level. Weight in a distant band can pull a mark far out, and the centre too.", "Densities of states are of both spins, and are converged to about 5%, except beside narrow peaks and in dips. Those at the Fermi level are averaged over about 0.1 eV, so beside a steep edge they take in its tail.", "The rest of the states lies in shells that aren't named, such as most elements' outer s, or in no orbital, as between the atoms. Most metals' empty p shells aren't projected on, so their neighbours' counts and shares take in part of that weight.", "The empty d shell of Sr is projected on for the shares, and not for the counts.", "The d shell of Sr is wide enough to take in part of the neighbours' states, so its weight at the Fermi level can be too high.", "These states are calculated without spin–orbit coupling, which would split Au 5d."], "structure": {"cell": {"a": 17.054, "b": 4.275, "c": 10.475, "beta": 106.53}, "sites": [["Sr", "2a", 0, 0, 0], ["Sr", "4i", 0.1559, 0, 0.7063], ["Au", "4i", 0.1999, 0, 0.1256], ["Au", "4i", 0.3558, 0, 0.5451], ["Au", "4i", 0.4765, 0, 0.223], ["Al", "2d", 0, 0.5, 0.5], ["Al", "4i", 0.0445, 0, 0.3632], ["Al", "4i", 0.2124, 0, 0.3849], ["Al", "4i", 0.3291, 0, 0.0324], ["Al", "4i", 0.369, 0, 0.797]], "relaxed_in": "r²SCAN", "starting_structure": "a calculated one from the Alexandria database"}, "values": {"filled_shells": {"Au 5d": {"electrons_per_atom": 9.6, "centre_eV": -5.54, "lower_mark_eV": -6.8, "upper_mark_eV": -4.3}, "Al 3p": {"electrons_per_atom": 2.5, "centre_eV": -3.35, "lower_mark_eV": -7.6, "upper_mark_eV": -0.5}}, "states_at_the_fermi_level_per_eV_per_atom": 0.37, "mean_states_per_eV_per_atom_in_ranges_from_the_fermi_level": {"−1.5 to 0 eV": 0.41, "−0.3 to 0 eV": 0.37, "0 to 0.3 eV": 0.32, "0 to 1.5 eV": 0.28}, "shares_at_the_fermi_level_percent": {"Al 3p": 53, "Sr 4d": 21, "Au 5d": 8, "the rest": 18}, "states_at_the_fermi_level_per_eV_per_atom_of_its_element": {"Sr 4d": 0.46, "Au 5d": 0.088, "Al 3p": 0.39}}, "ground_state": {"method": "r²SCAN", "program": "our DFT code", "energy_above_hull_meV_per_atom": 25, "magnetic_order": "none"}, "notes_on_the_results": {"notes": ["Within 1.5 eV of the Fermi level the density of states, per eV and atom and averaged over about 0.1 eV, is highest (0.45) at −1.40 eV. Within 1.5 eV of the Fermi level it is lowest (0.24) at +1.45 eV."]}, "run_times": {"this_property": ["Our DFT code, r²SCAN single point with density of states, 2 runs (18 atoms, 324 k-points, 1,792-point k-mesh for the density of states): 2.1 min each on 16 vCPUs (AMD EPYC).", "Of these, the runs added for the analysis of the shells (methods run: r²SCAN) used 34 vCPU-minutes.", "Of these, the runs added for the analysis of the Fermi level (methods run: r²SCAN) used 34 vCPU-minutes.", "A calculation may also rest on runs that weren't added for it."]}}